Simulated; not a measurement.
{"formula": "Sc4RuBi", "space_group": "C2/c", "property": "electric field gradients and quadrupole couplings", "method": {"name": "r²SCAN", "program": "dft", "known_error": "In our tests on 74 crystals, none a known magnet or with a U, 83 quadrupole couplings lay typically 10% from the measured ones, but small ones can be far off, and in four salts with nearly degenerate d orbitals Fe's Mössbauer splittings were mostly 1.6 to 3 times too large."}, "notes": ["The gradients are for atoms at rest. Vzz is the tensor's principal value of largest size. A coupling is the size of eQVzz/h, for the isotope's tabulated quadrupole moment Q (Stone, IAEA, INDC(NDS)-0833, 2021, and for Bi arXiv:2503.19488). A site's number counts its element's sites in the structure's order. The gradients are calculated with harder PAW data than usual, which can change the gradients at elements other than Bi by about a tenth.", "Spin–orbit coupling is left out, which can move the gradients at and beside Bi. In our tests it moved some heavy elements' by next to nothing, and Bi's in Bi₂Se₃ by over half.", "The gradients are those of the magnetic state, whose order, uneven filling of the orbitals or slight distortion can give a site a gradient or an asymmetry that the structure's symmetry forbids. Where it makes a site's atoms differ, the largest is given. An NQR line leaves out the hyperfine field of that order, which would split it."], "caution": "Some of these results are doubtful; see the notes after them.", "values": {"sites": {"Sc1": {"Vzz_1e21_V_per_m2": 2.6, "asymmetry": 0.98, "isotope": "45Sc", "quadrupole_coupling_size_MHz": 13.8, "highest_NQR_line_MHz": 2.66}, "Sc2": {"Vzz_1e21_V_per_m2": -1.61, "asymmetry": 0.93, "isotope": "45Sc", "quadrupole_coupling_size_MHz": 8.59, "highest_NQR_line_MHz": 1.67}, "Ru": {"Vzz_1e21_V_per_m2": -12.0, "asymmetry": 0.16, "isotope": "101Ru", "quadrupole_coupling_size_MHz": 134, "highest_NQR_line_MHz": 39.9}, "Bi": {"Vzz_1e21_V_per_m2": 29.3, "asymmetry": 0.25, "Vzz_axis": "at 66° to its shortest bond (to Sc)", "isotope": "209Bi", "quadrupole_coupling_size_MHz": 299, "highest_NQR_line_MHz": 49.6}}}, "structure": {"cell": {"a": 8.51, "b": 12.591, "c": 5.822, "beta": 114.49}, "sites": [["Sc", "8f", 0.1081, 0.167, 0.0693], ["Sc", "8f", 0.2283, 0.4285, 0.3476], ["Ru", "4e", 0, 0.0002, 0.25], ["Bi", "4e", 0, 0.6283, 0.25]], "relaxed_in": "r²SCAN", "starting_structure": "a calculated one from the Alexandria database"}, "ground_state": {"method": "r²SCAN", "program": "dft", "energy_above_hull_meV_per_atom": 58, "magnetic_order": "ferromagnetic", "kind_of_order_is_decided_in_this_method": false}, "notes_on_the_results": {"notes": ["By Löwdin's projections, Bi's p orbital along the axis of Vzz holds 1.35 electrons, and the two across it 1.39 each on average. These counts move charge from anions to cations, so they compare only between sites with like neighbours, and to about 0.03 electron. In our tests an imbalance of under 0.2 electron followed the gradient poorly.", "At Sc1, Sc2 and Ru, a coarser mesh of k-points may change the gradient by up to a quarter, or by 0.04 × 10²¹ V/m² where it is small.", "Where the asymmetry is near 1, Vzz's sign and axis say little.", "The remaining notes are on the crystal's structure and ground state.", "The magnetic order is undecided, since the lowest states are too close to rank with confidence. DFT often gives a metal weak moments that the real one lacks, so this one's may not be real."]}, "run_times": {"this_property": ["r²SCAN single point with electric field gradients, 2 runs (12 atoms, spin-polarised, 800 eV cutoff): 2.1 min (320 k-points) and 5.5 min (768 k-points) on 16 vCPUs (AMD EPYC).", "r²SCAN single point (12 atoms, 320 k-points, spin-polarised): 74 s on 16 vCPUs (AMD EPYC).", "Together these used 2.4 vCPU-hours."]}}